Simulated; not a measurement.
{"formula": "ZrNiPdAl", "space_group": "P6_3mc", "property": "electric field gradients and quadrupole couplings", "method": {"name": "r²SCAN", "program": "our DFT code", "known_error": "In our tests on 74 crystals, 83 quadrupole couplings of various elements lay typically 10% from the measured ones, and within 25% four times in five, though small ones can be far off."}, "notes": ["The gradients are for atoms at rest. Vzz is the tensor's principal value of largest size. A coupling is the size of eQVzz/h, for the isotope's tabulated quadrupole moment Q (Stone, IAEA, INDC(NDS)-0833, 2021).", "The gradient at Pd is what is left of large parts that cancel. In our repeats of gradients over 0.3 × 10²¹ V/m² that passed our other checks, our DFT code's and VASP's sizes differed by over a quarter at 3 of 36 sites of Pd and 12 of 55 of Pt.", "The gradient at Ni is less sure than the known error says. In our repeats of gradients over 0.3 × 10²¹ V/m² that passed our other checks, our DFT code's and VASP's sizes differed by over a quarter at 17 of 48 sites of Ni and 12 of 44 of Ir, against 4% of all others."], "caution": "Some of these results are doubtful; see the notes after them.", "values": {"sites": {"Zr": {"Vzz_1e21_V_per_m2": -7.07, "asymmetry": 0.0, "isotope": "91Zr", "quadrupole_coupling_size_MHz": 30.1, "highest_NQR_line_MHz": 9.02}, "Ni": {"Vzz_1e21_V_per_m2": -2.29, "asymmetry": 0.0, "isotope": "61Ni", "quadrupole_coupling_size_MHz": 8.96, "highest_NQR_line_MHz": 4.48}, "Pd": {"Vzz_1e21_V_per_m2": -4.29, "asymmetry": 0.0, "isotope": "105Pd", "quadrupole_coupling_size_MHz": 68.4, "highest_NQR_line_MHz": 20.5}, "Al": {"Vzz_1e21_V_per_m2": 3.7, "asymmetry": 0.0, "Vzz_axis": "along c", "isotope": "27Al", "quadrupole_coupling_size_MHz": 13.1, "highest_NQR_line_MHz": 3.94}}}, "structure": {"cell": {"a": 4.18, "c": 8.36}, "sites": [["Zr", "2b", "1/3", "2/3", 0], ["Ni", "2b", "1/3", "2/3", 0.3346], ["Pd", "2b", "1/3", "2/3", 0.6651], ["Al", "2a", 0, 0, 0.2639]], "relaxed_in": "r²SCAN", "starting_structure": "a calculated one from the Open Quantum Materials Database"}, "ground_state": {"method": "r²SCAN", "program": "our DFT code", "energy_above_hull_meV_per_atom": 26, "magnetic_order": "none"}, "notes_on_the_results": {"notes": ["By Löwdin's projections, Al's p orbital along the axis of Vzz holds 0.75 electrons, and the two across it 0.92 each on average. These counts move charge from anions to cations, so they compare only between sites with like neighbours, and to about 0.03 electron. In our tests an imbalance of under 0.2 electron followed the gradient poorly.", "At Zr, Ni and Pd, a coarser mesh of k-points may change the gradient by up to a quarter, or by 0.04 × 10²¹ V/m² where it is small."]}, "run_times": {"this_property": ["Our DFT code, r²SCAN single point with electric field gradients (8 atoms, 4,000 k-points): 41 s on 16 vCPUs (Intel Xeon).", "Our DFT code, r²SCAN single point with electric field gradients (8 atoms, 1,800 k-points): 71 s on 4 vCPUs (Intel Xeon).", "Our DFT code, r²SCAN single point (8 atoms, 864 k-points): 63 s on 4 vCPUs (Intel Xeon).", "Together these used 20 vCPU-minutes."]}}